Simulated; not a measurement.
{"material": "amorphous Si₈₁La₁₀B₉ oxynitride with 77% N", "nominal_atomic_percent": {"B": 3.79, "La": 4.21, "N": 44.59, "O": 13.32, "Si": 34.1}, "how_its_cells_were_made": "The learned potential PET-MAD-S 1.6 cooled 6 melts of about 101 atoms (starting temperature 4000 to 4300 K) at 110 to 120 K/ps, with its pressure corrected to DFT's, to 45% of their starting temperature, and then to 300 K in a few ps. VASP, in r²SCAN+rVV10 without spin, then relaxed each glass's atoms and volume at 0 K. Springs kept the hot anions from pairing. So fast a quench leaves more disorder than a real glass has, and the composition may really crystallise or unmix.", "caution": "Some of these results are doubtful; see the notes after them.", "cell": "Number 6 of 6. One cell's values scatter about the glass's.", "atoms_in_the_cell": {"B": 4, "La": 4, "N": 44, "O": 14, "Si": 34}, "structure": {"method": "A learned potential's quench, last relaxed in r²SCAN+rVV10 by our DFT code.", "cubic_cell_side_angstrom": 10.694, "positions_angstrom": {"B": [[5.36, 4.66, 7.09], [3.66, 6.47, 4.38], [6.83, 7.56, 3.88], [5.22, 4.36, 4.59]], "La": [[4.72, 3.41, 10.01], [6.7, 10.07, 8.84], [4.31, 7.34, 1.5], [1.09, 1.08, 7.0]], "N": [[9.82, 0.68, 5.69], [4.38, 9.79, 9.09], [8.16, 4.1, 3.04], [9.25, 3.4, 0.53], [8.19, 1.61, 3.53], [0.22, 3.01, 3.04], [2.93, 7.56, 4.21], [4.16, 7.55, 7.47], [1.45, 3.26, 6.06], [8.94, 8.59, 6.14], [0.76, 6.3, 10.17], [8.27, 7.06, 3.67], [5.63, 9.72, 6.48], [9.28, 9.72, 3.48], [7.11, 10.46, 1.81], [8.27, 1.34, 9.33], [0.63, 9.28, 0.06], [0.4, 7.74, 3.17], [6.54, 8.19, 10.66], [0.63, 9.01, 5.6], [0.33, 1.4, 9.97], [10.45, 7.68, 8.35], [6.12, 8.1, 2.78], [3.44, 9.64, 1.05], [4.48, 5.47, 4.2], [5.55, 3.24, 3.7], [4.45, 0.78, 2.72], [5.01, 5.13, 8.23], [2.89, 10.2, 6.85], [4.55, 1.51, 5.5], [1.88, 3.53, 0.62], [6.44, 7.35, 5.26], [2.76, 2.71, 3.47], [6.89, 3.7, 9.91], [8.67, 5.98, 9.74], [9.99, 5.5, 2.14], [10.53, 4.78, 7.85], [9.59, 3.45, 5.42], [8.7, 8.18, 1.27], [3.43, 5.78, 10.19], [5.84, 2.06, 8.04], [7.36, 5.72, 1.13], [9.62, 0.68, 1.19], [5.66, 4.01, 5.95]], "O": [[5.27, 0.74, 0.09], [6.49, 2.28, 1.6], [8.11, 3.6, 7.64], [0.88, 5.27, 4.32], [7.34, 1.81, 5.89], [2.21, 8.25, 8.83], [2.39, 5.54, 7.59], [2.97, 1.3, 10.04], [6.92, 7.69, 7.6], [1.96, 3.15, 8.61], [8.65, 5.91, 6.44], [2.14, 10.0, 3.58], [1.67, 0.93, 1.66], [2.01, 5.89, 1.87]], "Si": [[9.43, 8.13, 2.82], [1.96, 5.35, 0.28], [0.39, 0.12, 0.52], [8.59, 0.3, 2.51], [0.69, 6.08, 2.9], [7.83, 7.28, 6.26], [7.34, 2.61, 8.71], [8.78, 1.91, 5.14], [10.21, 6.04, 9.01], [8.05, 4.59, 10.66], [8.29, 5.73, 2.59], [1.7, 2.37, 10.04], [2.98, 10.62, 2.32], [5.87, 2.3, 6.36], [9.19, 4.39, 6.79], [9.35, 1.79, 10.54], [10.44, 8.18, 6.79], [5.8, 0.81, 1.64], [7.04, 8.8, 1.51], [7.06, 2.86, 3.04], [1.44, 4.25, 7.43], [1.71, 2.66, 2.25], [0.51, 3.7, 4.69], [3.87, 10.6, 10.41], [1.6, 8.55, 4.17], [3.4, 9.0, 8.01], [4.25, 2.1, 3.84], [3.68, 6.14, 8.45], [0.89, 8.04, 9.73], [9.7, 9.81, 5.12], [5.58, 8.04, 6.62], [4.33, 10.68, 6.2], [7.87, 7.08, 0.15], [9.66, 3.8, 2.18]]}}, "density": {"method": "The volume that VASP's r²SCAN+rVV10 gave after the learned potential's quench.", "known_error": "It was 4% from the measured density (root mean square) in 45 oxide glasses and dense films.", "g_per_cm3": 3.25}, "thermal_conductivity": {"method": "Calculated by the harmonic theory of Allen and Feldman, in r²SCAN+rVV10 without spin, by our plane-wave PAW DFT code. That relaxed the cell's atoms again at its volume, to 0.003 eV/Å, and found its force constants by perturbation theory, at 500 eV and Γ. They were interpolated to 4×4×4 wavevectors, with the long-ranged forces of the Born charges. A mode's diffusivity sums its couplings to the others by the heat flux, and we gave that sum's delta function a Gaussian's standard deviation of 1.7 meV, which is four spacings of the lower half of the modes. The modes have Bose–Einstein statistics, and the structure is frozen at every temperature. Anharmonicity, the long free paths of sound waves, any electrons' heat and a film's interfaces are left out.", "known_error": "It usually reads low, and it failed its check on films. For about 55 bulk oxide glasses at room temperature, it gave a median 0.8 of the measured value, and 0.65 to 1.1 for eight in ten. About a quarter of those were measured as diffusivities, which we multiplied by our own heat capacities. For 19 oxide and nitride films the median was 0.8 too, but that range was 0.5 to 1.6, and it predicted the changes between one laboratory's films no better than assuming none. In–Zn and In–Ga–Zn oxides read 0.45 to 0.75, and no oxide of Hf or Zr could be checked. Other temperatures are nearly unchecked, and the cold values can be much lower still, as Si₃N₄'s was at 100 K.", "at_300_k_w_per_m_k": 1.04, "along_x_y_and_z_at_300_k_w_per_m_k": [0.947, 1.19, 0.984], "by_temperature_w_per_m_k": {"100 K": 0.407, "150 K": 0.636, "200 K": 0.811, "250 K": 0.941, "300 K": 1.04, "400 K": 1.17, "500 K": 1.26, "600 K": 1.31}}, "dielectric_response": {"method": "Perturbation theory in r²SCAN+rVV10 by our DFT code, on a shifted 2×2×2 mesh, with the ions' part from the harmonic modes at Γ. One soft mode can dominate that part in a cell.", "known_error": "These weren't themselves checked against measurements. In 356 oxide cells both constants were a median 2% above those of a method in VASP, whose static constant erred by about 25% against measured oxides. That one was 1.6 to 1.8 times too high for five of nine films with much La or Zr, and only 0.4 to 0.6 of the four highest measured constants, those of Nb₂O₅, SrTa₂O₆, LaLuO₃ and a bismuth borate.", "electronic_dielectric_constant": 3.82, "static_dielectric_constant": 9.18, "mean_born_charges_e": {"B": 2.07, "La": 3.89, "N": -2.39, "O": -2.1, "Si": 3.25}}, "notes_on_the_results": {"caution": ["In this cell, as last relaxed in r²SCAN+rVV10 by our DFT code, boron has only two neighbours within 2 Å at 2 of 4 sites. The learned potential's fast quench often leaves such atoms, which a real glass needn't have. In r²SCAN+rVV10, cells with them typically have a harmonic mode at 1,800 to 2,100 cm⁻¹, which cells without them lack."]}, "run_times": ["r²SCAN+rVV10 relaxation, perturbation theory with a field and Allen–Feldman sums in our DFT code (100 atoms): 345 s on 16 vCPUs (AMD EPYC)."]}